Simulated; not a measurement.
{"formula": "Ru3Pt", "space_group": "P-6m2", "property": "Mössbauer parameters", "of": {"nucleus": "99Ru"}, "method": {"name": "r²SCAN", "program": "dft", "known_error": "In our tests its isomer shifts missed 11 measured ones by 0.06 mm/s on average, of a range of 1.9."}, "notes": ["The parameters are for atoms at rest. Velocities are for the γ ray of 89.4 keV. The coupling is eQVzz, for the excited level's tabulated quadrupole moment Q of +231 mb (Stone, IAEA, INDC(NDS)-0833, 2021). A site's number counts its element's sites in the structure's order.", "The isomer shift is against Ru metal, from the density at the nucleus by a straight line that is fitted to the measured shifts of 11 sites. Four of those are complex ions, which we calculated in salts of our own choice. We haven't compared this nucleus's calculated couplings with measured ones.", "Spin–orbit coupling is left out, which can move the gradients at and beside Pt. In our tests it moved some heavy elements' by next to nothing, and Bi's in Bi₂Se₃ by over half."], "structure": {"cell": {"a": 2.722, "c": 8.71}, "sites": [["Ru", "1a", 0, 0, 0], ["Ru", "2h", "1/3", "2/3", 0.237], ["Pt", "1b", 0, 0, 0.5]], "relaxed_in": "r²SCAN", "starting_structure": "a calculated one from the Alexandria database"}, "values": {"sites": {"Ru1": {"isomer_shift_mm_per_s": 0.07, "quadrupole_coupling_mm_per_s": -0.19, "Vzz_1e21_V_per_m2": -2.4, "asymmetry": 0, "Vzz_axis": "along c"}, "Ru2": {"isomer_shift_mm_per_s": -0.08, "quadrupole_coupling_mm_per_s": 0.16, "Vzz_1e21_V_per_m2": 2.06, "asymmetry": 0, "Vzz_axis": "along c"}}, "mean_isomer_shift_mm_per_s": -0.03}, "ground_state": {"method": "r²SCAN", "program": "dft", "energy_above_hull_meV_per_atom": 22, "magnetic_order": "none"}, "notes_on_the_results": {"notes": ["By Löwdin's projections, Ru1's d orbitals hold 7.13 electrons, and dxy + dx²−y² − (dxz + dyz)/2 − dz² is +0.04, with z along the axis of Vzz; Ru2's d orbitals hold 7.20 electrons, and dxy + dx²−y² − (dxz + dyz)/2 − dz² is +0.07, with z along the axis of Vzz. These counts move charge from anions to cations, so they compare only between sites with like neighbours, and to about 0.03 electron. A positive imbalance makes Vzz more positive, but uneven p orbitals, which aren't counted, often outweigh it."]}, "run_times": {"this_property": ["r²SCAN single point with electric field gradients (4 atoms, 21,853 k-points): 18 s on 16 vCPUs (AMD EPYC).", "r²SCAN single point with electric field gradients (4 atoms, 9,000 k-points): 26 s on 4 vCPUs (AMD EPYC).", "r²SCAN single point (4 atoms, 4,608 k-points): 41 s on 4 vCPUs (Intel Xeon).", "Together these used 9.3 vCPU-minutes."]}}